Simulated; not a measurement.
{"formula": "Cu13Zn3", "space_group": "P-6m2", "property": "electric field gradients and quadrupole couplings", "method": {"name": "r²SCAN", "program": "dft", "known_error": "In our tests on 74 crystals, 83 quadrupole couplings of various elements lay typically 10% from the measured ones, and within 25% four times in five, though small ones can be far off."}, "caution": "Some of these results are doubtful; see the notes after them.", "structure": {"cell": {"a": 5.116, "c": 8.318}, "sites": [["Cu", "1a", 0, 0, 0], ["Cu", "3j", 0.4982, 0.5018, 0], ["Cu", "3k", 0.8351, 0.1649, 0.5], ["Cu", "6n", 0.1661, 0.8339, 0.2487], ["Zn", "1d", "1/3", "2/3", 0.5], ["Zn", "2i", "2/3", "1/3", 0.2495]], "relaxed_in": "r²SCAN", "starting_structure": "a calculated one from the Alexandria database"}, "values": {"sites": null}, "ground_state": {"method": "r²SCAN", "program": "dft", "energy_above_hull_meV_per_atom": 2, "magnetic_order": "none"}, "notes_on_the_results": {"notes": ["The gradients are for atoms at rest. Vzz is the tensor's principal value of largest size, in 10²¹ V/m², and η its asymmetry. C_Q is the size of eQVzz/h, for ⁶³Cu, which has spin 3/2 and Q = −220 mb (Stone, IAEA, INDC(NDS)-0833, 2021). A site's number counts its element's sites in the structure's order. None is given as a value, since a gradient at Cu didn't settle.", "The gradient at Cu1 didn't settle, since its Vzz of about +0.05 changes by 0.09 on a coarser mesh of k-points.", "At Cu2, Vzz = +0.37 along c and η = 0.67, so ⁶³Cu has C_Q = 1.98 MHz and its NQR line at 1.06 MHz. A coarser mesh of k-points changes it by 20%.", "The gradient at Cu3 didn't settle, since its Vzz of about +1.03 changes by 0.34 on a coarser mesh of k-points.", "At Cu4, Vzz = −1.45 at 45° to its shortest bond (to Cu) and η = 0.36, so ⁶³Cu has C_Q = 7.72 MHz and its NQR line at 3.94 MHz. A coarser mesh of k-points changes it by 13%.", "By Löwdin's projections, Cu2's d orbitals hold 9.81 electrons, and dxy + dx²−y² − (dxz + dyz)/2 − dz² is 0.00, with z along the axis of Vzz; Cu4's d orbitals hold 9.81 electrons, and dxy + dx²−y² − (dxz + dyz)/2 − dz² is 0.00, with z along the axis of Vzz. These counts move charge from anions to cations, so they compare only between sites with like neighbours, and to about 0.03 electron. A positive imbalance makes Vzz more positive, but uneven p orbitals, which aren't counted, often outweigh it.", "Vzz at other sites: Zn1 +0.12, Zn2 −0.01. Vzz at Zn is unsure, since it changes much with the k-points.", "At another element's site that isn't called unsure, a coarser mesh of k-points may change the gradient by up to a quarter, or by 0.04 × 10²¹ V/m² where it is small."]}, "run_times": {"this_property": ["r²SCAN single point with electric field gradients (16 atoms, 1,176 k-points): 58 s on 16 vCPUs (Intel Xeon).", "r²SCAN single point with electric field gradients (16 atoms, 600 k-points): 2.0 min on 4 vCPUs (Intel Xeon).", "r²SCAN single point (16 atoms, 600 k-points): 1.9 min on 4 vCPUs (Intel Xeon).", "Together these used 31 vCPU-minutes."]}}